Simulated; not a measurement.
{"formula": "SrCr(PO4)2", "space_group": "P-1", "property": "magnetic ordering temperature, exchange couplings and magnons", "method": {"name": "r²SCAN+U (U = 1 eV on Cr) fit to collinear orders' energies, with a classical Monte Carlo", "program": "The DFT code and UppASD 6.0.2", "known_error": "On oxides and fluorides with a U it was mostly too low, and came within a quarter of the measured ordering temperature for 7 of 9 in our first test but only 1 of 11 in a second, where it gave 0.1 to 2 times the measured one, and it was far too high for a ferromagnetic iodide."}, "notes": ["These values belong to the calculated collinear order, which may well not be the real one, and another order would have others.", "The couplings are from the energies of collinear orders, with the relaxed crystal held. 18 runs were made, in cells of up to 48 atoms. The k-meshes have 36 to 72 points.", "The Curie–Weiss temperature is much rougher than an ordering temperature, and can have the wrong sign where couplings compete.", "A coupling's neighbours are the number of such pairs that an atom of its first site has, on average.", "With the same couplings, quantum spins S would have mean-field and Curie–Weiss temperatures (S + 1)/S times as large as these classical ones.", "With a U the couplings and magnons may still be too strong. Classical spins order too low, which can hide that in the temperature.", "The remaining notes are on the crystal's structure and ground state.", "r²SCAN+U can choose the wrong magnetic order, or give one to a crystal that really has none."], "caution": "The crystal's structure or ground state is in some doubt; see the notes after the results.", "values": {"curie_temperature_K": 4.6, "mean_field_temperature_K": 25, "curie_weiss_temperature_K": 25, "model_keeps_the_order": true, "magnon_bandwidth_meV": 13, "spin_wave_stiffness_meV_Å2": 5.1, "exchange_stiffness_pJ_per_m": 0.03, "mean_spins_with_what_they_induce_μB": {"Cr": 2.0}, "chief_couplings": [{"pair": "Cr–Cr", "distance_Å": 3.23, "neighbours": 1, "J_meV": 0.08}, {"pair": "Cr–Cr", "distance_Å": 4.47, "neighbours": 1, "J_meV": 5.45}, {"pair": "Cr–Cr", "distance_Å": 4.63, "neighbours": 1, "J_meV": 0.32}, {"pair": "Cr–Cr", "distance_Å": 5.38, "neighbours": 2, "J_meV": 0.22}, {"pair": "Cr–Cr", "distance_Å": 6.54, "neighbours": 1, "J_meV": 0.12}, {"pair": "Cr–Cr", "distance_Å": 7.48, "neighbours": 1, "J_meV": 0.05}]}, "structure": {"cell": {"a": 5.378, "b": 6.86, "c": 9.006, "alpha": 107.98, "beta": 99.97, "gamma": 99.22}, "sites": [["Sr", "2i", 0.2164, 0.248, 0.4608], ["Cr", "2i", 0.1446, 0.8474, 0.0709], ["P", "2i", 0.1116, 0.5397, 0.2575], ["P", "2i", 0.3663, 0.0423, 0.8073], ["O", "2i", 0.0786, 0.3751, 0.0875], ["O", "2i", 0.1018, 0.5272, 0.6684], ["O", "2i", 0.086, 0.756, 0.2333], ["O", "2i", 0.1419, 0.9764, 0.8861], ["O", "2i", 0.2484, 0.0153, 0.6361], ["O", "2i", 0.3732, 0.5622, 0.3607], ["O", "2i", 0.4159, 0.0886, 0.1914], ["O", "2i", 0.4577, 0.7441, 0.0768]], "relaxed_in": "r²SCAN+U (U = 1 eV on Cr)", "starting_structure": "a calculated one from the Alexandria database"}, "ground_state": {"method": "r²SCAN+U", "program": "dft", "energy_above_hull_meV_per_atom": 113, "magnetic_order": "ferromagnetic", "kind_of_order_is_decided_in_this_method": false}, "notes_on_the_results": {"notes": ["They are fitted to E = −Σ J e·e over pairs of unit vectors, so a positive J favours parallel spins. There are 7 couplings, out to 7.5 Å, which take in those of longer bonds. Of the couplings, 1 is too small to tell from none, and taken as none. The fit has no separate term for one bond within that reach, at 7.42 Å, so its coupling is either missing or taken in by others. The fit misses the energies by 0.03 meV per spin, where those energies span 6.3 meV per spin.", "All of one atom's couplings add up to: Cr +6.47 meV.", "In the model this order is stable against every small turn, so no spiral, canting or other order lies lower.", "The magnons are from linear spin-wave theory without anisotropy. Their stiffness is the geometric mean of three principal values that run from 1.7 to 14 meV Å².", "The remaining notes are on the crystal's structure and ground state.", "Another structure of this formula, one from OQMD in space group C2/m, lies 103 meV per atom below the crystal.", "The magnetic order is undecided, since the lowest states are too close to rank with confidence.", "The gap depends on the order: in r²SCAN+U and on the same k-points, another state, with opposed spins and no net moment, has a gap that is 0.05 eV wider.", "In our tests on oxides of tetravalent or pentavalent Cr, so narrow a gap in r²SCAN with a U was typically a quarter of HSE06's. So it may be several times too narrow, though the only one that we could set against measurement was too wide."]}, "run_times": {"this_property": ["r²SCAN+U single point, 18 runs (spin-polarised): from 19 s to 61 s (both of those: 48 atoms, 36 k-points) on 16 vCPUs, summing to 13 min.", "UppASD, classical Heisenberg Monte Carlo temperature scan with the model's ground state and spin waves (2 spins and 7 couplings per cell, supercells of some thousands of spins): 17 s on 16 vCPUs (Intel Xeon).", "Together these used 3.4 vCPU-hours."]}}